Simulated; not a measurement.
{"formula": "BaLaPd2Sn4", "space_group": "Amm2", "property": "electric field gradients and quadrupole couplings", "method": {"name": "r²SCAN", "program": "our DFT code", "known_error": "In our tests on 74 crystals, 83 quadrupole couplings of various elements lay typically 10% from the measured ones, and within 25% four times in five, though small ones can be far off."}, "notes": ["The gradients are for atoms at rest. Vzz is the tensor's principal value of largest size. A coupling is the size of eQVzz/h, for the isotope's tabulated quadrupole moment Q (Stone, IAEA, INDC(NDS)-0833, 2021). A site's number counts its element's sites in the structure's order.", "Spin–orbit coupling is left out, which can move the gradients at and beside Sn. In our tests it moved some heavy elements' by next to nothing, and Bi's in Bi₂Se₃ by over half."], "caution": "Some of these results are doubtful; see the notes after them.", "structure": {"cell": {"a": 4.675, "b": 4.699, "c": 19.427}, "sites": [["Ba", "2a", 0, 0, 0], ["La", "2b", 0.5, 0, 0.2207], ["Pd", "2a", 0, 0, 0.7859], ["Pd", "2b", 0.5, 0, 0.4277], ["Sn", "2a", 0, 0, 0.3568], ["Sn", "2a", 0, 0, 0.6527], ["Sn", "2b", 0.5, 0, 0.5679], ["Sn", "2b", 0.5, 0, 0.8557]], "relaxed_in": "r²SCAN", "starting_structure": "a calculated one from the Open Quantum Materials Database"}, "values": {"sites": {"Ba": {"Vzz_1e21_V_per_m2": 4.1, "asymmetry": 0.61, "isotope": "137Ba", "quadrupole_coupling_size_MHz": 23.4, "highest_NQR_line_MHz": 12.4}, "La": {"Vzz_1e21_V_per_m2": 4.31, "asymmetry": 0.67, "Vzz_axis": "along c", "isotope": "139La", "quadrupole_coupling_size_MHz": 21.5, "highest_NQR_line_MHz": 4.39}, "Pd1": {"Vzz_1e21_V_per_m2": -1.55, "asymmetry": 0.9, "isotope": "105Pd", "quadrupole_coupling_size_MHz": 24.7, "highest_NQR_line_MHz": 6.65}, "Pd2": {"Vzz_1e21_V_per_m2": -2.1, "asymmetry": 0.38, "isotope": "105Pd", "quadrupole_coupling_size_MHz": 33.5, "highest_NQR_line_MHz": 9.79}, "Sn1": {"Vzz_1e21_V_per_m2": -15.6, "asymmetry": 0.15}, "Sn2": {"Vzz_1e21_V_per_m2": 9.18, "asymmetry": 0.12}, "Sn3": {"Vzz_1e21_V_per_m2": 8.35, "asymmetry": 0.51}, "Sn4": {"Vzz_1e21_V_per_m2": -15.3, "asymmetry": 0.13}}}, "ground_state": {"method": "r²SCAN", "program": "our DFT code", "energy_above_hull_meV_per_atom": 9, "magnetic_order": "none"}, "notes_on_the_results": {"notes": ["The gradient at Pd1 and Pd2 is what is left of large parts that cancel. In our repeats of gradients over 0.3 × 10²¹ V/m² that passed our other checks, our DFT code's and VASP's sizes differed by over a quarter at 3 of 36 sites of Pd and 12 of 55 of Pt.", "At Ba, Pd1, Pd2, Sn1, Sn2, Sn3 and Sn4, a coarser mesh of k-points may change the gradient by up to a quarter, or by 0.04 × 10²¹ V/m² where it is small.", "Where the asymmetry is near 1, Vzz's sign and axis say little."]}, "run_times": {"this_property": ["Our DFT code, r²SCAN single point with electric field gradients, 2 runs (8 atoms): 32 s (896 k-points) and 46 s (1,872 k-points) on 16 vCPUs (AMD EPYC)."]}}